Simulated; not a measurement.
{"formula": "Ti(IO3)4", "space_group": "P-1", "property": "electronic permittivity and Born charges", "method": {"name": "HSE06 perturbation theory, with the ions held, on the structure from r²SCAN", "program": "dft", "known_error": "In our tests of HSE06 on 19 crystals without moments, the electronic permittivity was typically 2% from the measured one, and at worst 35% too low."}, "notes": ["The indices and the reflectance, at normal incidence, hold well below the gap and above the vibrations, and the polarisability is by Clausius and Mossotti's relation. A single permittivity is a mean over directions, and the single index and the reflectance follow from the mean electronic permittivity. The principal indices are listed lowest first, and the birefringence is their spread.", "Tensors have x along a and y in the plane of a and b, and a Born tensor is that of the atom at its site's listed position, with a row for each direction of the field. An element's sites are numbered in the structure's order.", "The structure's stability wasn't tested in HSE06.", "The values leave out spin–orbit coupling.", "The remaining notes are on the crystal's structure and ground state.", "The gap in r²SCAN is typically 20 to 30% too narrow, by our tests."], "structure": {"cell": {"a": 5.38, "b": 6.813, "c": 7.521, "alpha": 89.91, "beta": 75.39, "gamma": 77.88}, "sites": [["Ti", "1a", 0, 0, 0], ["I", "2i", 0.0761, 0.3149, 0.3216], ["I", "2i", 0.4818, 0.2611, 0.7768], ["O", "2i", 0.0621, 0.738, 0.872], ["O", "2i", 0.1551, 0.4423, 0.6124], ["O", "2i", 0.262, 0.9036, 0.1304], ["O", "2i", 0.2751, 0.0743, 0.7991], ["O", "2i", 0.3389, 0.8005, 0.4557], ["O", "2i", 0.3483, 0.4045, 0.1828]], "relaxed_in": "r²SCAN", "starting_structure": "a calculated one from the Open Quantum Materials Database"}, "values": {"electronic_permittivity": 4.17, "refractive_index": 2.04, "principal_refractive_indices": [1.94, 2.02, 2.159], "birefringence": 0.219, "reflectance_below_the_gap": 0.117, "electronic_polarisability_Å3_per_formula_unit": 31.9, "electronic_permittivity_tensor": [[4.53, 0.25, 0.15], [0.25, 3.85, 0.02], [0.15, 0.02, 4.12]], "born_charges_e": [{"site": "Ti", "mean": 7.22, "tensor": [[8.46, 1.46, 0.03], [0.23, 6.57, -0.99], [1.14, 1.45, 6.61]]}, {"site": "I1", "mean": 4.21, "tensor": [[4.08, 0.42, -0.01], [1.21, 3.56, 1.54], [0.03, 0.83, 4.98]]}, {"site": "I2", "mean": 4.73, "tensor": [[5.9, -0.26, 0.75], [-0.55, 4.46, -1.15], [0.35, -1.57, 3.81]]}, {"site": "O1", "mean": -2.38, "tensor": [[-1.8, -0.81, -1.12], [-1.08, -2.7, -1.83], [-0.95, -1.37, -2.63]]}, {"site": "O2", "mean": -2.08, "tensor": [[-1.94, 0.76, -0.88], [0.73, -2.2, -0.18], [-0.51, -0.7, -2.12]]}, {"site": "O3", "mean": -2.67, "tensor": [[-3.9, 1.92, -1.47], [1.41, -2.22, 0.65], [-1.77, 1.01, -1.89]]}, {"site": "O4", "mean": -2.31, "tensor": [[-3.29, -1.75, 1.33], [-1.08, -1.85, 0.82], [1.2, 0.85, -1.8]]}, {"site": "O5", "mean": -1.46, "tensor": [[-1.35, 0.14, 0.59], [-0.13, -0.86, 0.65], [0.7, -0.1, -2.18]]}, {"site": "O6", "mean": -1.64, "tensor": [[-1.93, -1.16, 0.8], [-0.62, -1.49, -0.01], [0.38, 0.34, -1.49]]}]}, "ground_state": {"method": "r²SCAN", "program": "dft", "energy_above_hull_meV_per_atom": 0, "magnetic_order": "none"}, "run_times": {"this_property": ["HSE06 single point (17 atoms, 18 k-points): 14 s on 16 vCPUs (AMD EPYC).", "HSE06 DFPT permittivity and Born charges with their ground state (17 atoms, 18 k-points, further k-points of its own for the field's response): 4.0 min on 16 vCPUs (AMD EPYC).", "Together these used 69 vCPU-minutes."]}}